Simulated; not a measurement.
{"formula": "Ca2In2S5", "space_group": "P-3m1", "property": "dielectric response", "method": {"name": "r²SCAN perturbation theory for the field, and r²SCAN+rVV10 finite displacements for the vibrations, at 0 K", "program": "dft", "known_error": "In our tests against measurements, in r²SCAN, electronic permittivities of main-group and closed-shell compounds were typically 4% too high (65 crystals), and static ones under 20 were 4% off (85, mostly measured at room temperature)."}, "notes": ["In our tests on crystals that have gaps under 1.5 eV and no Pb or Bi, the electronic permittivity was up to 40% off.", "The indices and the reflectance, at normal incidence, hold well below the gap and above the vibrations, and the polarisability is by Clausius and Mossotti's relation. A single permittivity is a mean over directions, and the single index and the reflectance follow from the mean electronic permittivity. The principal indices are listed lowest first, and the birefringence is their spread.", "Tensors have x along a and y in the plane of a and b, and a Born tensor is that of the atom at its site's listed position, with a row for each direction of the field. An element's sites are numbered in the structure's order.", "The listed frequencies are harmonic, at Γ and transverse, with each degenerate set given once. Stability away from Γ wasn't calculated.", "The remaining notes are on the crystal's structure and ground state.", "The gap in r²SCAN+rVV10 is typically 20 to 30% too narrow, by our tests."], "caution": "Some of these results are doubtful; see the notes after them.", "structure": {"cell": {"a": 4.014, "c": 16.074}, "sites": [["Ca", "2d", "1/3", "2/3", 0.1024], ["In", "2d", "1/3", "2/3", 0.6567], ["S", "1a", 0, 0, 0], ["S", "2d", "1/3", "2/3", 0.4081], ["S", "2d", "1/3", "2/3", 0.8041]], "relaxed_in": "r²SCAN+rVV10", "starting_structure": "a calculated one, made by putting other elements into a structure from the Materials Project or the Crystallography Open Database and relaxing it with the learned potential PET-OMat"}, "values": {"static_permittivity": 10.9, "electronic_permittivity": 5.06, "ionic_permittivity": 5.8, "refractive_index": 2.25, "principal_refractive_indices": [2.247, 2.247, 2.255], "birefringence": 0.009, "reflectance_below_the_gap": 0.148, "electronic_polarisability_Å3_per_formula_unit": 30.8, "static_permittivity_tensor": [[12.5, 0, 0], [0, 12.5, 0], [0, 0, 7.6]], "electronic_permittivity_tensor": [[5.05, 0, 0], [0, 5.05, 0], [0, 0, 5.09]], "born_charges_e": [{"site": "Ca", "mean": 2.34, "tensor": [[2.33, 0, 0], [0, 2.33, 0], [0, 0, 2.36]]}, {"site": "In", "mean": 2.8, "tensor": [[2.96, 0, 0], [0, 2.96, 0], [0, 0, 2.47]]}, {"site": "S1", "mean": -2.41, "tensor": [[-2.38, 0, 0], [0, -2.38, 0], [0, 0, -2.49]]}, {"site": "S2", "mean": -2.03, "tensor": [[-2.46, 0, 0], [0, -2.46, 0], [0, 0, -1.18]]}, {"site": "S3", "mean": -1.89, "tensor": [[-1.64, 0, 0], [0, -1.64, 0], [0, 0, -2.4]]}], "infrared_active_frequencies_cm-1": [31, 151, 182, 237, 239, 247, 307, 390], "permittivity_that_each_adds": [2.08, 0.03, 0.05, 0.36, 2.5, 0.33, 0.24, 0.21], "other_optical_frequencies_cm-1": [31, 71, 90, 224, 244, 249, 272, 421], "highest_polar_longitudinal_frequency_cm-1": 421}, "ground_state": {"method": "r²SCAN+rVV10", "program": "dft", "energy_above_hull_meV_per_atom": 40, "magnetic_order": "none"}, "notes_on_the_results": {"notes": ["The least direct gap is only 1.11 eV in r²SCAN+rVV10, whose gaps are usually too narrow, so the electronic permittivity and the figures that grow with it may be too large. In our tests r²SCAN's ε∞ was 7% above measurement in GaAs, but 29% in Cu₂O, whose band edge has d states.", "Of the 5.80 that the ions add to the mean permittivity, 2.50 comes from the vibration at 239 cm⁻¹ (kinetic energy 52% S and 45% Ca) and 2.08 from that at 31 cm⁻¹ (40% S, 31% In and 29% Ca). The polar vibrations' mean frequency, weighted by what each adds and taken over inverse squares, is 51 cm⁻¹.", "The lowest optical vibration's kinetic energy is 81% In and 19% S, and the highest one's 79% S and 13% In.", "The structure's symmetry forbids piezoelectricity."]}, "run_times": {"this_property": ["r²SCAN+rVV10 finite-difference Γ-point phonons with their ground state, 2 runs (9 atoms): 73 s (144 k-points) and 73 s (441 k-points) on 16 vCPUs.", "r²SCAN DFPT permittivity and Born charges with their ground state (9 atoms, 144 k-points, further k-points of its own for the field's response): 96 s on 4 vCPUs (Intel Xeon Platinum 8259CL).", "Together these used 45 vCPU-minutes."]}}